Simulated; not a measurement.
{"formula": "AgAlSeS", "space_group": "Cc", "property": "surface energy and band edges", "of": {"face": "(1 1 -1)", "terminations": ["S, with Al at 0.34 Å beneath it as cut", "Ag, with S at 0.63 Å beneath it as cut"]}, "method": {"name": "r²SCAN on a slab, with HSE06 for the band edges that are marked so", "program": "dft", "known_error": "In our tests on ten faces, ionisation energies were on average 0.4 eV off in HSE06 and 0.8 in r²SCAN, and up to 1.1 and 1.7 too low (MgO), and seven faces' affinities 0.3 and 0.4 eV off on average, and up to 0.9 and 1.2; the surface energy is untested."}, "notes": ["The band edges are the crystal's own, and leave out the face's states in the gap, which either side may hold.", "The cut breaks 5.6 Ag–S (2.55 to 2.56 Å), 2.8 Ag–Se (2.69 Å) and 2.8 Al–S (2.26 Å) bonds per nm², for the two new faces together.", "The slab's two sides differ, so its energy and stress are their means, and any pair of numbers is in the order of the terminations.", "The slab is bare and stoichiometric. A learned potential (PET-OMat) chose its cut and starting positions, from which r²SCAN relaxed it, with its middle held. A reconstruction may have been missed.", "The remaining notes are on the crystal's structure and ground state.", "r²SCAN puts Cu's and Ag's filled d levels too high, so such a compound's gap is typically 0.6 to 1.1 eV too narrow, and can close."], "values": {"mean_surface_energy_J_per_m2": 0.49, "ionisation_energy_eV": [6.23, 5.89], "electron_affinity_eV": [4.11, 3.77], "ionisation_energy_hse06_eV": [6.67, 6.28], "electron_affinity_hse06_eV": [3.99, 3.59], "filled_surface_states_above_valence_top_eV": 0.17, "mean_tensile_surface_stress_averaged_over_directions_N_per_m": -0.3, "outer_atoms_move_out_from_slab_middle_A": [{"S": -0.09}, {"Ag": -0.78}]}, "structure": {"cell": {"a": 8.291, "b": 8.303, "c": 6.677, "beta": 127.36}, "sites": [["Ag", "4a", 0, 0.1414, 0], ["Al", "4a", 0.016, 0.3799, 0.5011], ["Se", "4a", 0.1545, 0.1399, 0.747], ["S", "4a", 0.1173, 0.4013, 0.2543]], "relaxed_in": "r²SCAN", "starting_structure": "a calculated one, made by putting other elements into a structure from the Materials Project or the Crystallography Open Database and relaxing it with the learned potential PET-OMat", "slab": {"atoms": 32, "thickness_A": 20.4, "surface_cell": {"a": 5.87, "b": 6.74, "gamma": 115.2}}}, "ground_state": {"method": "r²SCAN", "program": "dft", "energy_above_hull_meV_per_atom": 4, "magnetic_order": "none"}, "notes_on_the_results": {"notes": ["Relaxing forms new Ag–Ag bonds of 2.84 Å.", "Another cut of this face gives 0.47 J/m², as the mean of its two sides."]}, "run_times": {"this_property": ["The learned potential PET-OMat, first guess at the structure, which DFT may not use (8 atoms): 9 s on 4 vCPUs (Intel Xeon).", "The learned potential PET-OMat, screening and relaxations of candidate slabs, 3 runs (at most 128 atoms): from 69 s (1 face) to 5.1 min (13 faces) on 16 vCPUs (AMD EPYC), summing to 7.5 min.", "r²SCAN single point, 14 runs (cell with vacuum): from 15 s (24 atoms, 12 k-points) to 31 s (32 atoms, 12 k-points) on 16 vCPUs (AMD EPYC), summing to 5.0 min.", "r²SCAN single point, 11 runs: from 11 s (8 atoms, 54 k-points) to 49 s (24 atoms, 9 k-points, cell with vacuum) on 4 vCPUs (AMD EPYC), summing to 4.7 min.", "r²SCAN relaxation in a fixed cell, 12 runs (9 k-points, cell with vacuum): from 18 s (24 atoms, 5 steps) to 43 s (32 atoms, 6 steps) on 16 vCPUs (AMD EPYC), summing to 5.7 min.", "r²SCAN single point with band energies, 6 runs (cell with vacuum): from 60 s (40 atoms, 9 k-points, bands at 20 k-points) to 69 s (32 atoms, 12 k-points, bands at 29 k-points) on 16 vCPUs (AMD EPYC), summing to 6.4 min.", "r²SCAN single point with band energies, 2 runs (8 atoms, bands at 1 k-point): 7 s (45 k-points) and 10 s (60 k-points) on 4 vCPUs (AMD EPYC).", "HSE06 single point with band energies (8 atoms, 60 k-points, bands at 3 k-points): 26 s on 16 vCPUs (AMD EPYC).", "HSE06 single point, 6 runs (24 atoms, cell with vacuum): from 2.8 min (4 k-points) to 4.9 min (6 k-points) on 16 vCPUs (AMD EPYC), summing to 25 min.", "Together these used 14 vCPU-hours.", "These runs were for 6 cuts of its faces together."]}}